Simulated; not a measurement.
{"formula": "La2Pt4In3", "space_group": "Cmce", "property": "Bader charges", "method": {"name": "r²SCAN, with Bader's analysis of the density", "program": "our DFT code", "known_error": "In our tests on over 100 crystals, our DFT code's and VASP's mean charges of an element differed by 0.01 e in the median, and by about 0.3 e at most, in perchlorates, where our DFT code's match a calculation with all the electrons."}, "notes": ["Sites are numbered by element in the order of the structure's list, and are given only where an element's atoms differ by 0.05 e or more.", "A Bader charge is not an oxidation state: in a salt it's usually smaller, and in an alloy it also counts how the atoms share the space.", "Our own script averages the atoms' charges, and gives any maximum of the density on a bond between two like atoms of a non-metal or metalloid to those atoms.", "Electrons between the atoms, as in an electride, count as an atom's unless the density has a maximum there.", "The values leave out spin–orbit coupling."], "structure": {"cell": {"a": 6.028, "b": 17.013, "c": 7.564}, "sites": [["La", "8f", 0, 0.1032, 0.4137], ["Pt", "8e", 0.25, 0.4291, 0.25], ["Pt", "8f", 0, 0.1675, 0.0261], ["In", "4a", 0, 0, 0], ["In", "8e", 0.25, 0.265, 0.25]], "relaxed_in": "r²SCAN", "starting_structure": "a calculated one from the Alexandria database"}, "values": {"mean_charges_e": {"La": 1.58, "Pt": -1.17, "In": 0.5}, "charges_of_unlike_sites_e": {"Pt1": -1.05, "Pt2": -1.29}, "mean_basin_volumes_Å3": {"La": 21.3, "Pt": 24.2, "In": 18.2}}, "ground_state": {"method": "r²SCAN", "program": "our DFT code", "energy_above_hull_meV_per_atom": 31, "magnetic_order": "none"}, "run_times": {"this_property": ["Our DFT code, r²SCAN single point with Bader charges (18 atoms, 240 k-points): 57 s on 16 vCPUs (Intel Xeon)."]}}